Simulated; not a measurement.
{"formula": "Sc2PdZn3", "space_group": "Fmmm", "property": "orbital make-up of the electronic states", "method": {"name": "r²SCAN, with Löwdin's projections of the states", "program": "our DFT code", "known_error": "In our tests on 61 crystals, our DFT code and VASP agreed within 0.05 eV on a centre and 1 point on a share nine times in ten, but another choice of orbitals often changes a share by 10 to 60% of itself, and typically moves a centre by 0.1 eV, or by 0.3 for an early metal's d and 0.7 for a metal's p."}, "notes": ["Our DFT code projects the states on free atoms' orbitals, made orthogonal by Löwdin's method, and our own script averages over energy, so counts and shares are approximate.", "A shell's centre is the mean energy of the middle 80% of its filled states, over all its element's atoms, and its marks are the means around their 10% and 90% points. Its count includes its share of the bonds, so a formally empty shell has one too.", "In our tests against measurement (in arXiv:1505.05245 and arXiv:2007.11150), r²SCAN put the d states of Zn and Cd 1.6 to 3.2 eV too high.", "Energies are from the Fermi level, and states are counted down to −12 eV, or −17 for Sc 3d and Zn 3d. A shell may have gaps between its marks, so its centre is a mean and needn't be a level. Weight in a distant band can pull a mark far out, and the centre too.", "Densities of states are of both spins, and are converged to about 5%, except beside narrow peaks and in dips. Those at the Fermi level are averaged over about 0.1 eV, so beside a steep edge they take in its tail.", "The d shell of Sc is wide enough to take in part of the neighbours' states, so its weight in the filled states and at the Fermi level can be too high."], "caution": "Some of these results are doubtful; see the notes after them.", "values": {"filled_shells": {"Sc 3d": {"electrons_per_atom": 2.0, "centre_eV": -1.78, "lower_mark_eV": -5.2, "upper_mark_eV": -0.2}, "Pd 4d": {"electrons_per_atom": 9.4, "centre_eV": -3.26, "lower_mark_eV": -4.4, "upper_mark_eV": -2.3}, "Zn 3d": {"electrons_per_atom": 9.9, "centre_eV": -7.28, "lower_mark_eV": -7.7, "upper_mark_eV": -6.9}}, "states_at_the_fermi_level_per_eV_per_atom": 0.49, "mean_states_per_eV_per_atom_in_ranges_from_the_fermi_level": {"−1.5 to 0 eV": 0.54, "−0.3 to 0 eV": 0.6, "0 to 0.3 eV": 0.47, "0 to 1.5 eV": 0.63}, "shares_at_the_fermi_level_percent": {"Sc 3d": 53, "Pd 4d": 4, "Zn 3d": 1, "the rest": 42}, "states_at_the_fermi_level_per_eV_per_atom_of_its_element": {"Sc 3d": 0.78, "Pd 4d": 0.13, "Zn 3d": 0.009}}, "structure": {"cell": {"a": 6.14, "b": 8.766, "c": 15.125}, "sites": [["Sc", "8f", 0.25, 0.25, 0.25], ["Sc", "8g", 0.2462, 0, 0], ["Pd", "8i", 0, 0, 0.1662], ["Zn", "8i", 0, 0, 0.3354], ["Zn", "16m", 0, 0.2465, 0.4177]], "relaxed_in": "r²SCAN", "starting_structure": "a calculated one from the Alexandria database"}, "ground_state": {"method": "r²SCAN", "program": "our DFT code", "energy_above_hull_meV_per_atom": 41, "magnetic_order": "none"}, "notes_on_the_results": {"notes": ["Within 1.5 eV of the Fermi level the density of states, per eV and atom and averaged over about 0.1 eV, is highest (0.85) at +0.95 eV. It stays above half of that from −1.23 to +1.38 eV. Within 1.5 eV of the Fermi level it is lowest (0.32) at the upper end of that range.", "The rest of the states lies in shells that aren't named, such as most elements' outer s, or in no orbital, as between the atoms. At the Fermi level it is so large that the named shells are a poor description. Most metals' empty p shells aren't projected on, so their neighbours' counts and shares take in part of that weight."]}, "run_times": {"this_property": ["Our DFT code, r²SCAN single point with density of states (12 atoms, 8×8×8 k-mesh, 14×14×14 k-mesh for the density of states): 40 s on 16 vCPUs (AMD EPYC)."]}}